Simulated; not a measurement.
{"formula": "EuS", "space_group": "Fm-3m", "property": "relaxed structure and ground state", "method": {"name": "r²SCAN0", "program": "our DFT code", "in_general": "The crystal is relaxed with density functional theory in our DFT code, a plane-wave PAW code, using r²SCAN0, a hybrid of r²SCAN with a quarter of exact exchange, with spin. DFT starts from a learned potential's guess (PET-MAD or PET-OMat) where that lies near the starting structure, and from the starting structure too where the guess goes far. A few collinear magnetic orders are tried wherever a moment survives, and the relaxation keeps the starting symmetry unless such an order lowers it. All this is at 0 K, for perfectly ordered crystals, without zero-point energy, spin–orbit coupling, a Hubbard U or long-range dispersion forces. Here r²SCAN relaxes each crystal first and searches its magnetic orders. r²SCAN0 then relaxes it again on a coarser k-mesh, and its energy is corrected to the usual mesh by the change that r²SCAN shows between the two. In HSE06, where we tested it, that leaves an error of about 2 meV per atom in an insulator, and up to 20 in a metal. Where both functionals give a crystal no moments and a gap of over 0.15 eV, and r²SCAN shows that the coarser mesh displaces its structure, that is corrected in the same way.", "caveats": ["With divalent europium a hybrid's gap can depend on the code. In HSE06, on the same structures of 18 such crystals, VASP's gap was 6 to about 75% narrower than that of our DFT code, with a median of 13%. The difference was mostly about 0.2 eV, so it matters most in narrow gaps. Our DFT code is probably nearer to HSE06's own result, since its all-electron and PAW gaps agreed within 3% in three such crystals, though no independent code has confirmed that."]}, "notes": ["Eu's 4f electrons are in the valence. Functionals often place such levels poorly, and we haven't tested r²SCAN0 on them."], "caution": "Some of these results are doubtful; see the notes after them.", "structure": {"cell": {"a": 5.977}, "sites": [["Eu", "4a", 0, 0, 0], ["S", "4b", 0.5, 0.5, 0.5]], "relaxed_in": "r²SCAN0", "starting_structure": "a measured one from the Crystallography Open Database", "before_relaxation": {"space_group": "Fm-3m", "cell": {"a": 5.969}, "sites": [["Eu", "4a", 0, 0, 0], ["S", "4b", 0.5, 0.5, 0.5]]}}, "values": {"volume_Å3_per_atom": 26.69, "density_g_per_cm3": 5.72, "formation_energy_eV_per_atom": -2.508, "band_gap_eV": 1.71, "least_direct_gap_eV": 1.97, "magnetic_order": "ferromagnetic", "net_spin_moment_μB_per_formula_unit": 7.0, "largest_atomic_spin_moment_μB": 6.91}, "measured": ["Measured at an unlisted temperature: a = 5.969 Å (Nowacki, Zeitschrift für Kristallographie, 1938; COD 8104348). Cells that old were often given in kX units, and so may be 0.2% too short. The relaxed volume is 0.4% larger."], "notes_on_the_results": {"notes": ["Relaxed EuS: space group Fm-3m, 2 atoms in the primitive cell, 26.69 Å³ per atom, 5.72 g/cm³", "Neighbours: Eu has 6 S at 2.99 Å [EuS₆ octahedron]. S has 6 Eu at 2.99 Å.", "Formation energy: −2.508 eV per atom, from distorted bcc Eu (space group Cmme, antiferromagnetic in the lowest state that our search found in r²SCAN0) and orthorhombic S₈ (space group Fddd).", "Magnetism: ferromagnetic, with a net moment of 7.00 μB per formula unit (μ₀M = 1.528 T). The pairs that S bridges at over 140° are Eu–S–Eu at 5.98 Å (180°). The moments within atomic spheres, whose radii are about 0.4 of each atom's shortest bond and so grow with it, are Eu 6.91, S −0.07 μB. r²SCAN's lowest order has no gap, so the orders were also searched in r²SCAN with a U, and its best with opposed spins was then relaxed in r²SCAN0 too. In r²SCAN0 that lies 2.1 meV per Eu above parallel spins. In r²SCAN itself, the best order with opposed spins lies 27 meV per Eu above parallel spins.", "r²SCAN0 began from r²SCAN's result, and ran on a coarser k-mesh. r²SCAN makes this crystal a metal, unlike r²SCAN0, so it can't correct the energy for that mesh, which may leave it off by a few meV per atom.", "r²SCAN had relaxed the crystal to 25.33 Å³ per atom.", "Band gap (r²SCAN0): 1.71 eV, indirect, from Γ to X. Both edges belong to the majority spin. The least direct gap within one spin is 1.97 eV, at X. On this structure r²SCAN has no gap."]}, "run_times": {"this_calculation": ["Our DFT code, r²SCAN single point, 12 runs (spin-polarised): from 6 s (2 atoms, 1,024 k-points) to 64 s (8 atoms, 432 k-points, light settings) on 4 vCPUs (Intel Xeon), summing to 5.4 min.", "Our DFT code, r²SCAN single point, 2 runs (spin-polarised): 31 s (4 atoms, 2,048 k-points) and 39 s (8 atoms, 1,024 k-points) on 16 vCPUs (Intel Xeon).", "Our DFT code, r²SCAN relaxation, 2 runs (2 atoms, spin-polarised): 59 s (12×12×12 k-mesh, 5 steps) and 78 s (16×16×16 k-mesh, 4 steps) on 4 vCPUs (Intel Xeon).", "Our DFT code, r²SCAN relaxation (4 atoms, 2,048 k-points, spin-polarised, 4 steps): 58 s on 16 vCPUs (Intel Xeon).", "Our DFT code, r²SCAN+U single point, 14 runs (spin-polarised): from 2 s (2 atoms, 5×5×5 k-mesh, light settings) to 25 s (8 atoms, 128 k-points, light settings) on 4 vCPUs (Intel Xeon), summing to 2.3 min.", "Our DFT code, r²SCAN+U search for the lowest filling of the orbitals, 2 runs (2 atoms, 4×4×4 k-mesh, spin-polarised, light settings): 2 to 13 s each on 4 vCPUs (Intel Xeon).", "Our DFT code, r²SCAN0 single point, 7 runs (spin-polarised): from 13 s (2 atoms, 7×7×7 k-mesh) to 11 min (4 atoms, 512 k-points) on 16 vCPUs (Intel Xeon), summing to 38 min.", "Our DFT code, PBEsol+U single point, 4 runs (spin-polarised): from 1 s (2 atoms, 4×4×4 k-mesh) to 3 s (4 atoms, 32 k-points) on 4 vCPUs (Intel Xeon), summing to 7 s.", "Our DFT code, PBEsol+U search for the lowest filling of the orbitals (2 atoms, 4×4×4 k-mesh, spin-polarised, light settings): 2 s on 4 vCPUs (Intel Xeon).", "Our DFT code, r²SCAN0 relaxation, 3 runs (spin-polarised, 5 steps): from 9.3 min to 36 min (both of those: 4 atoms, 512 k-points) on 16 vCPUs (Intel Xeon), summing to 67 min.", "Our DFT code, r²SCAN single point with band energies, 4 runs (2 atoms, 16×16×16 k-mesh, spin-polarised): from 14 s (bands at 3 k-points) to 21 s (bands at 413 k-points) on 4 vCPUs (Intel Xeon), summing to 69 s.", "Our DFT code, r²SCAN0 single point with band energies (2 atoms, 7×7×7 k-mesh, bands at 4 k-points, spin-polarised): 40 s on 16 vCPUs (Intel Xeon).", "Together these used 30 vCPU-hours."]}}